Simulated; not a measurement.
{"material": "amorphous SiO₂/largely crystalline HfO₂ with an oxide layer of 75% Zr and 25% Y", "family": "dipole layers between amorphous silica and largely crystalline hafnia", "design": {"dopant": "Y", "codopant": "Zr", "share": 75}, "added_cations_1e14_per_cm2": {"Y": 1.81, "Zr": 5.44}, "method": "Learned potentials made this structure. NEP89 quenched the two films, and PET-MAD relaxed them, and then, with every mass set to 25 u, melted the middle of the stack at 5000 K, held it at 3200 K for 4.5 ps, cooled it to 1400 K in 9 ps and then to 100 K, and relaxed it. r²SCAN at 500 eV (PAW, Γ point, dipole correction) then relaxed it for up to 12 steps, towards 0.12 eV/Å. Atoms tagged 0 stayed where the potentials put them, and those tagged 2 moved as one body. The undoped stacks' and crystalline oxides' values were calculated beforehand in the DFT code, with the same PAW files. A threshold shift is the vacuum step of a blank, which is the same stack with a layer of HfO₂, less this stack's.", "check_against_measurements": "This method missed its check: for six elements, differences between mean shifts were 0.32 V off, where 0.25 was allowed and predicting no change gives 0.44. That supports a large change's direction, and not its size. The other quantities are unchecked. Measured with Y alone, in other stacks: −0.14 V for 0.1 nm of its oxide, and −0.22 V for 0.7 nm (Zheng et al., IEEE Transactions on Electron Devices, 2022). No measured shift was compared for Zr.", "limits": "There is no silicon channel, gate metal or fixed charge, and the layer was put at the interface by hand. The potentials have no explicit long-range electrostatics. PET-MAD's energies favour large dipoles more than r²SCAN's do, so it probably exaggerates differences between layers. The slab's free faces can set its gap. The melt's height is fixed by an assumed volume for each oxide, which the added thickness mostly repeats.", "note": "This is one small glass. Its step scatters from glass to glass by 0.6 to 1.2 V, depending on the layer, so only the mean of many is a prediction. A state's shares are as the DFT code divides it among the atoms, and another division would give other shares.", "zero_of_the_shifts": "The blank only adds HfO₂ to HfO₂, which should shift nothing, yet its vacuum step lies 0.26 ± 0.05 V from that of the stack with no layer, for an unknown cause. So the zero of these shifts is unsure by about that much, and those from the blank were mostly more negative than the measured ones. This layer's mean shift is negative from the blank and positive from the stack with no layer, so the calculation doesn't show which way it moves a threshold.", "threshold_shift_of_all_cells_V": {"mean": -0.12, "standard_error": 0.061, "cells": 127, "mean_from_the_stack_with_no_layer": 0.141}, "r2SCAN": {"vacuum_step_hafnia_less_silica_eV": -1.711, "slab_gap_eV": 3.793, "highest_filled_state_shares": {"O": 0.95, "Si": 0.0, "Hf": 0.04, "Zr": 0.0, "Y": 0.0}, "lowest_empty_state_shares": {"O": 0.37, "Si": 0.0, "Hf": 0.28, "Zr": 0.34, "Y": 0.0}, "threshold_shift_V": 0.609, "largest_force_left_eV_per_angstrom": 0.108, "dopants": {"Y": {"effective_coordination_number": 4.79, "oxygen_bond_angstrom": 2.235, "share_of_its_oxygens_on_Si": 0.56, "share_of_its_oxygens_on_Hf": 0.44}, "Zr": {"effective_coordination_number": 5.22, "oxygen_bond_angstrom": 2.081, "share_of_its_oxygens_on_Si": 0.38, "share_of_its_oxygens_on_Hf": 0.65}}, "Si_O_Si_bridges": 41, "oxygens_on_one_Si": 14, "O_O_bonds": 0}, "structure_from_the_learned_potentials": {"cell_angstrom": [10.5, 10.5, 29.0], "elements": "O Si O Si O O Si Si O Si O Si O O O O Si O O O O Si Si O O O Si O O O O O Si O O O O Si O O O O Si O O Si Si Si O O O Si O O Si O O O O O O Si Si O O O O O Si Si Si Si O O O O O Hf O Hf O Hf O O O O Hf O O O Hf O O O Hf Hf O O O O O Hf O O O Hf O O O O O Hf Hf Hf Hf Hf Hf O O Hf O O O O Hf Hf O Hf O O Hf O Hf O O O O Hf Hf Hf O O O O Zr O O O O Zr O O O O Y Zr O O O Zr O O O Y Zr Zr O", "tags": "11000111100000111010100001100110101010001001010000001100100111111111110012121112111122121221121111122122122212211212212221221212222211112212121111111111111111111111111", "positions_angstrom": [[2.541, 0.812, 12.878], [9.331, 3.219, 13.07], [5.775, 4.204, 5.439], [0.482, 7.724, 6.083], [7.397, 4.171, 7.449], [2.918, 3.805, 9.877], [5.878, 0.943, 10.011], [5.644, 8.452, 14.945], [5.891, 4.943, 13.399], [7.151, 4.893, 6.003], [1.87, 5.605, 8.318], [2.647, 4.184, 8.328], [4.549, 8.046, 6.341], [10.038, 4.964, 7.314], [6.628, 2.322, 9.45], [5.929, 6.238, 11.103], [5.88, 7.148, 9.767], [0.224, 9.252, 5.538], [7.413, 7.733, 9.695], [6.677, 8.81, 7.454], [7.918, 3.269, 13.879], [1.114, 0.074, 5.991], [10.056, 5.0, 5.683], [2.691, 8.866, 8.244], [0.391, 0.531, 7.359], [1.364, 5.139, 11.64], [2.137, 3.727, 11.293], [0.072, 7.45, 7.658], [1.223, 1.496, 5.21], [10.154, 5.905, 9.831], [9.232, 1.905, 12.119], [8.544, 4.627, 5.179], [3.66, 9.436, 9.492], [0.797, 4.043, 5.203], [0.414, 10.493, 11.665], [3.434, 2.932, 5.494], [6.965, 10.265, 9.738], [5.918, 7.465, 6.972], [4.088, 4.281, 7.593], [10.306, 6.548, 5.201], [3.965, 8.567, 15.035], [8.363, 1.619, 7.544], [0.286, 5.98, 8.339], [1.045, 2.542, 11.097], [2.669, 10.062, 6.044], [9.833, 7.395, 13.851], [9.507, 0.617, 8.167], [7.537, 9.067, 8.799], [5.611, 6.534, 8.264], [2.092, 7.518, 6.031], [8.942, 9.605, 8.271], [4.738, 3.371, 6.397], [9.357, 4.53, 12.065], [9.822, 1.238, 9.617], [7.131, 2.637, 7.934], [1.788, 3.089, 7.456], [10.02, 7.042, 12.254], [5.706, 2.26, 7.167], [6.842, 6.506, 6.035], [8.689, 6.571, 14.603], [5.568, 1.317, 11.535], [10.38, 1.407, 11.096], [5.444, 6.294, 12.659], [5.948, 7.555, 13.626], [3.842, 6.498, 12.548], [2.67, 9.674, 10.722], [4.736, 8.288, 9.937], [4.512, 0.323, 9.258], [1.913, 10.043, 12.086], [10.322, 5.666, 11.433], [1.808, 2.898, 5.819], [3.081, 8.616, 6.678], [7.192, 9.228, 18.862], [1.996, 8.944, 23.817], [9.228, 0.028, 20.174], [5.496, 8.942, 23.813], [1.932, 0.587, 15.446], [0.279, 6.32, 19.641], [6.136, 7.85, 16.405], [3.747, 2.544, 23.38], [3.661, 0.128, 18.267], [4.078, 1.692, 19.573], [0.734, 6.736, 14.505], [2.191, 2.507, 19.881], [3.749, 4.014, 21.989], [7.248, 4.012, 21.998], [3.976, 4.114, 16.204], [2.005, 6.501, 23.762], [7.153, 6.234, 18.333], [0.246, 4.017, 22.001], [7.246, 2.54, 23.384], [9.323, 9.134, 17.047], [5.26, 7.706, 19.695], [8.996, 6.5, 23.769], [5.123, 6.585, 17.87], [0.242, 1.77, 19.786], [7.493, 0.972, 17.623], [1.641, 7.929, 19.536], [1.819, 5.156, 20.172], [2.0, 3.692, 23.809], [7.25, 1.287, 21.798], [7.381, 7.398, 19.855], [3.755, 6.542, 21.803], [0.239, 1.291, 21.803], [3.778, 8.173, 17.71], [5.499, 5.131, 22.286], [0.244, 9.262, 22.004], [7.249, 6.54, 21.807], [7.49, 3.697, 17.434], [3.745, 9.262, 21.997], [8.994, 3.691, 23.817], [7.259, 4.133, 19.374], [2.111, 4.03, 18.518], [3.748, 7.793, 23.39], [3.606, 8.88, 19.593], [0.246, 7.795, 23.397], [8.996, 5.132, 22.293], [1.75, 10.4, 20.124], [5.498, 1.248, 23.749], [7.247, 7.792, 23.394], [3.745, 1.287, 21.798], [0.071, 0.782, 18.062], [7.249, 9.259, 21.999], [5.498, 6.498, 23.763], [9.113, 2.491, 17.268], [0.245, 2.544, 23.387], [5.262, 10.475, 20.19], [5.497, 10.376, 22.28], [0.248, 6.543, 21.812], [8.994, 8.943, 23.821], [1.995, 10.379, 22.286], [5.494, 3.69, 23.81], [3.071, 9.781, 16.562], [3.525, 5.402, 17.864], [9.538, 4.113, 16.035], [6.337, 9.895, 15.089], [1.995, 1.252, 23.754], [8.995, 10.38, 22.287], [7.285, 0.762, 19.632], [2.0, 5.133, 22.287], [0.178, 3.323, 18.451], [8.993, 1.249, 23.76], [8.907, 5.319, 20.144], [5.727, 5.109, 20.148], [2.718, 7.181, 13.949], [1.92, 8.778, 13.075], [5.559, 5.272, 16.274], [1.897, 3.497, 16.274], [0.775, 5.754, 17.721], [0.2, 9.354, 18.933], [0.339, 3.196, 13.837], [3.837, 2.91, 17.941], [9.843, 8.97, 14.225], [9.414, 7.871, 19.564], [5.5, 2.814, 12.989], [10.494, 10.178, 15.684], [2.87, 5.528, 15.149], [9.346, 1.222, 15.692], [5.981, 2.405, 19.617], [2.209, 2.27, 14.141], [4.181, 2.623, 14.812], [1.331, 9.117, 17.039], [3.15, 3.393, 12.519], [7.535, 4.936, 15.335], [0.72, 5.092, 15.833], [7.438, 9.61, 16.887], [8.641, 2.431, 19.534]]}, "structure_after_r2SCAN": {"cell_angstrom": [10.5, 10.5, 29.0], "elements": "O Si O Si O O Si Si O Si O Si O O O O Si O O O O Si Si O O O Si O O O O O Si O O O O Si O O O O Si O O Si Si Si O O O Si O O Si O O O O O O Si Si O O O O O Si Si Si Si O O O O O Hf O Hf O Hf O O O O Hf O O O Hf O O O Hf Hf O O O O O Hf O O O Hf O O O O O Hf Hf Hf Hf Hf Hf O O Hf O O O O Hf Hf O Hf O O Hf O Hf O O O O Hf Hf Hf O O O O Zr O O O O Zr O O O O Y Zr O O O Zr O O O Y Zr Zr O", "tags": "11000111100000111010100001100110101010001001010000001100100111111111110012121112111122121221121111122122122212211212212221221212222211112212121111111111111111111111111", "positions_angstrom": [[2.384, 0.477, 12.875], [9.093, 3.025, 12.98], [5.775, 4.204, 5.439], [0.482, 7.724, 6.083], [7.397, 4.171, 7.449], [2.778, 3.766, 9.893], [5.856, 0.912, 9.96], [5.169, 8.107, 14.766], [5.685, 4.727, 13.272], [7.151, 4.893, 6.003], [1.87, 5.605, 8.318], [2.647, 4.184, 8.328], [4.549, 8.046, 6.341], [10.038, 4.964, 7.314], [6.609, 2.305, 9.442], [5.918, 6.111, 11.003], [5.902, 7.124, 9.755], [0.224, 9.252, 5.538], [7.427, 7.725, 9.69], [6.677, 8.81, 7.454], [7.655, 3.075, 13.724], [1.114, 0.074, 5.991], [10.056, 5.0, 5.683], [2.691, 8.866, 8.244], [0.391, 0.531, 7.359], [1.202, 5.018, 11.757], [2.027, 3.617, 11.317], [0.072, 7.45, 7.658], [1.223, 1.496, 5.21], [10.132, 5.791, 9.803], [9.155, 1.635, 12.146], [8.544, 4.627, 5.179], [3.684, 9.398, 9.473], [0.797, 4.043, 5.203], [0.327, 10.282, 11.479], [3.434, 2.932, 5.494], [6.967, 10.258, 9.731], [5.918, 7.465, 6.972], [4.088, 4.281, 7.593], [10.306, 6.548, 5.201], [3.505, 8.041, 14.792], [8.363, 1.619, 7.544], [0.286, 5.98, 8.339], [0.957, 2.4, 11.215], [2.669, 10.062, 6.044], [9.505, 7.134, 13.785], [9.507, 0.617, 8.167], [7.537, 9.067, 8.799], [5.611, 6.534, 8.264], [2.092, 7.518, 6.031], [8.942, 9.605, 8.271], [4.738, 3.371, 6.397], [9.18, 4.251, 11.868], [9.794, 1.286, 9.59], [7.131, 2.637, 7.934], [1.788, 3.089, 7.456], [9.692, 6.796, 12.191], [5.706, 2.26, 7.167], [6.842, 6.506, 6.035], [8.361, 6.295, 14.518], [5.49, 1.216, 11.481], [10.308, 1.252, 11.087], [5.27, 6.063, 12.491], [5.689, 7.352, 13.437], [3.676, 6.165, 12.277], [2.696, 9.574, 10.701], [4.775, 8.276, 9.937], [4.506, 0.29, 9.193], [1.778, 9.762, 11.988], [10.129, 5.465, 11.386], [1.808, 2.898, 5.819], [3.081, 8.616, 6.678], [6.712, 8.802, 18.625], [1.508, 8.466, 23.582], [8.76, -0.429, 19.933], [5.009, 8.464, 23.578], [1.522, 0.276, 15.297], [-0.219, 5.842, 19.389], [5.73, 7.449, 16.177], [3.26, 2.067, 23.144], [3.206, -0.276, 18.009], [3.584, 1.249, 19.354], [0.389, 6.445, 14.418], [1.699, 2.049, 19.661], [3.262, 3.536, 21.753], [6.761, 3.535, 21.762], [3.575, 3.754, 16.077], [1.518, 6.023, 23.526], [6.683, 5.832, 18.116], [-0.242, 3.539, 21.766], [6.758, 2.062, 23.149], [8.894, 8.746, 16.855], [4.778, 7.293, 19.495], [8.508, 6.022, 23.534], [4.655, 6.212, 17.667], [-0.246, 1.329, 19.56], [7.026, 0.559, 17.411], [1.132, 7.473, 19.279], [1.325, 4.707, 19.958], [1.512, 3.215, 23.574], [6.763, 0.81, 21.562], [6.887, 6.976, 19.644], [3.267, 6.064, 21.568], [-0.249, 0.813, 21.568], [3.33, 7.78, 17.484], [5.012, 4.653, 22.05], [-0.244, 8.785, 21.768], [6.762, 6.063, 21.571], [6.972, 3.283, 17.233], [3.257, 8.784, 21.761], [8.507, 3.214, 23.582], [6.754, 3.682, 19.181], [1.642, 3.594, 18.308], [3.26, 7.315, 23.155], [3.098, 8.48, 19.348], [-0.242, 7.318, 23.162], [8.509, 4.654, 22.058], [1.344, 9.918, 19.894], [5.01, 0.77, 23.514], [6.759, 7.315, 23.158], [3.258, 0.809, 21.562], [-0.393, 0.361, 17.828], [6.761, 8.782, 21.764], [5.01, 6.02, 23.528], [8.623, 2.127, 17.08], [-0.243, 2.066, 23.152], [4.776, 10.021, 19.958], [5.01, 9.898, 22.045], [-0.239, 6.065, 21.576], [8.507, 8.466, 23.586], [1.507, 9.902, 22.051], [5.006, 3.212, 23.575], [2.662, 9.366, 16.299], [3.07, 5.014, 17.677], [9.081, 3.791, 15.953], [5.702, 9.609, 15.02], [1.507, 0.774, 23.519], [8.507, 9.902, 22.052], [6.797, 0.316, 19.401], [1.512, 4.655, 22.052], [-0.3, 2.895, 18.268], [8.505, 0.771, 23.525], [8.424, 4.843, 19.92], [5.241, 4.682, 19.922], [2.323, 6.666, 13.579], [1.65, 8.389, 12.807], [5.126, 4.916, 16.086], [1.506, 3.115, 16.121], [0.334, 5.295, 17.503], [-0.289, 8.883, 18.689], [0.05, 3.124, 13.836], [3.405, 2.523, 17.79], [9.51, 8.712, 14.103], [8.923, 7.41, 19.323], [5.305, 2.58, 13.004], [10.092, 9.92, 15.586], [2.479, 5.053, 14.849], [8.883, 0.913, 15.485], [5.502, 1.953, 19.419], [1.947, 1.97, 14.042], [3.861, 2.24, 14.744], [0.93, 8.764, 16.844], [3.016, 3.186, 12.51], [7.16, 4.707, 15.261], [0.298, 4.672, 15.568], [6.993, 9.208, 16.674], [8.158, 1.987, 19.321]]}, "run_times": ["melt and quench of 2 cells with the learned potential PET-MAD, 64 runs (167 atoms): 2,131 to 6,857 s each on 4 vCPUs (AMD EPYC, Intel Xeon).", "r²SCAN relaxation, 127 runs (167 atoms): 118 to 1,053 s each on 16 vCPUs (AMD EPYC, Intel Xeon).", "HSE06 single point, 4 runs (167 atoms): 379 to 1,100 s each on 16 vCPUs (AMD EPYC)."]}